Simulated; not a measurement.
{"formula": "C14H4N2O8Zn2", "space_group": "P4_2/mnm", "property": "refractive index and optical absorption", "method": {"name": "r²SCAN+rVV10 by independent particles, moved to HSE06's gap, without excitons, local fields, phonons or spin–orbit coupling", "program": "dft", "known_error": "In our tests on 54 crystals with direct gaps over 1.2 eV, it missed the refractive index measured below the gap by 3% on average, while Abbe numbers were about a quarter too high, and absorption near the edge was often only half the measured."}, "notes": ["Local fields, which are strong in a molecule or a molecular ion, would lower the index most along its bonds, and can halve the birefringence, though they hardly changed a carbonate's.", "Coordinates of k are in the reciprocal axes of the conventional cell.", "The remaining notes are on the crystal's structure and ground state.", "The gap in r²SCAN+rVV10 is typically 20 to 30% too narrow, by our tests."], "values": {"refractive_index_at_long_wavelengths": 1.57, "electronic_permittivity": 2.46, "refractive_index_at_589_nm": 1.6, "refractive_index_at_589_nm_by_polarisation": {"across c": 1.52, "along c": 1.77}, "birefringence_at_long_wavelengths": 0.221, "birefringence_at_589_nm": 0.252, "abbe_number": 21, "onset_of_direct_absorption_at_1_per_μm_eV": 4.53, "onset_above_band_gap_eV": 0.51, "onset_of_direct_absorption_at_10_per_μm_eV": 4.59, "direct_absorption_at_589_nm_per_μm": 0, "efficiency_of_an_ideal_solar_cell_0.5_μm_thick_by_direct_absorption_percent": 0.0}, "structure": {"cell": {"a": 7.07, "c": 19.797}, "sites": [["Zn", "4e", 0, 0, 0.2222], ["C", "4e", 0, 0, 0.4626], ["C", "8j", 0.1152, 0.1152, 0.356], ["C", "8j", 0.1198, 0.1198, 0.4259], ["C", "8j", 0.2355, 0.2355, 0.3103], ["O", "8j", 0.2147, 0.2147, 0.2481], ["O", "8j", 0.3482, 0.3482, 0.3393], ["N", "4e", 0, 0, 0.3229], ["H", "8j", 0.2171, 0.2171, 0.4495]], "relaxed_in": "r²SCAN+rVV10", "starting_structure": "a measured one from the Crystallography Open Database"}, "ground_state": {"method": "r²SCAN+rVV10", "program": "dft", "energy_above_hull_meV_per_atom": 201, "magnetic_order": "none"}, "notes_on_the_results": {"notes": ["Every transition is moved up by 1.28 eV, which makes the least direct gap 4.06 eV, as in HSE06. The band gap in HSE06 is 4.02 eV, and without phonons nothing is absorbed between the two.", "The transition across r²SCAN+rVV10's least direct gap, at a point near k = (0.22, 0.22, 0), is forbidden or nearly so: its Kane energy 2|p|²/m is under 0.01 eV. The first transition at that point whose mean Kane energy is 1 eV or more lies 1.27 eV higher.", "Direct absorption that is under 1 per μm, but can still matter in a thick piece, begins at the least direct gap of 4.06 eV.", "The polarisations' onsets lie close together: their spread, from where one reaches 1 per μm to where all do, is 0.07 eV.", "Up to 11 eV, the mean ε₂, smoothed by 0.1 eV, has 6 peaks, of which the lowest in energy and the most prominent are 2.1 at 5.0 eV, 3.6 at 5.8 eV, 3.4 at 6.4 eV and 2.0 at 7.6 eV.", "The onsets share the error of HSE06's gap. In our tests on crystals other than halides to which it gave 4 to 6 eV, HSE06 missed 14 measured band gaps by 0.4 eV on average, nearly always too narrow, and 28 edges of absorption by as much, either way."]}, "run_times": {"this_property": ["HSE06 single point with band energies (60 atoms, 9 k-points, bands at 7 k-points): 43 s on 32 vCPUs (AMD EPYC).", "r²SCAN+rVV10 single point with independent-particle optics (60 atoms, 16 k-points, 342 bands, k·p interpolation between the k-points): 51 s on 16 vCPUs (AMD EPYC).", "r²SCAN+rVV10 single point with independent-particle optics (60 atoms, 16 k-points, 1 k-point for the optics, 99 empty bands): 33 s on 16 vCPUs (AMD EPYC).", "Together these used 45 vCPU-minutes."]}}